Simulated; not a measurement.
{"material": "amorphous La₂O₃", "defect": "Gd in place of La", "method": "These results are calculated by density functional theory, in the hybrid HSE06 unless a key names another functional. The film is modelled by 6 periodic cells, with no surface, which were chosen from 9 for a low energy and a wide gap. First the learned potential PET-MAD-S 1.6 quenched them from the melt at about 400 K/ps, with springs to keep hot anions from pairing. r²SCAN then aged each by keeping whichever of over 100 local disturbances lowered it, and r²SCAN+rVV10 relaxed it to zero stress. Plain r²SCAN then relaxed its atoms once more. Each site is a random La atom of a cell. The film only relaxes about the defect, and isn't melted or annealed with it, so an impurity that was there during growth may be bonded otherwise. Our plane-wave PAW DFT code relaxed each charge at fixed volume and spin, first in r²SCAN (500 eV) from distorted starts and from the neighbouring charges' structures, and then in HSE06 (450 eV) from the best of those, at Γ. Spin–orbit coupling and zero-point motion are left out. Charged cells have Kumagai and Oba's correction, and vertical levels that of Gake et al., both in our own code, with the film's dielectric constants from perturbation theory in r²SCAN, at Γ in one to three of its cells.", "known_error": "In our tests, mostly on vacancies, H and main-group guests in oxides and nitrides, a site's thermodynamic level in HSE06 moved by 0.05 eV in VASP at the same structures (root mean square), by 0.2 in a cell four times as large, and by 0.2 with 60% more starts, which moved a mean of six sites by 0.1. Most hardly moved, and a few by 1 eV or more. Those starts moved HSE06's vertical levels by 0.4 eV, and formation energies in both HSE06 and r²SCAN by 0.2, apart from two sites in Si₃N₄. Where we compared them, HSE06's gaps of such cells lay from about 1.5 eV under measured ones (SiO₂ and AlN) to about 1 over (Nb₂O₅), so whether a level near an edge is in a real film's gap isn't settled.", "check_against_measurements": "In HSE06, eleven vertical levels in amorphous oxides were 0.9 eV from measured absorption, photoemission and detrapping energies (root mean square), which misses our bar of 0.6, though an absorption also has the attraction that these leave out. The error in a change was 1.2 eV, against 2.1 for predicting none. HSE06's thermodynamic levels in two silicate glasses failed against redox potentials in melts: under 80% of pairs were in order, and changes were worse than predicting none. A melt compensates each charge and these cells don't, and the errors follow the defect's charge, by about 1 eV for each unit.", "warnings": ["Where a relaxed state has an unpaired hole on the film's anions, its spin was only tried parallel to the 4f shell's."], "definitions": "A level is the Fermi level at which two relaxed charges are equal in energy, whatever barrier lies between them. A vertical level keeps the atoms of its first charge, and has no attraction between electron and hole. Each method's edges are its own highest filled and lowest empty levels of the same cell with nothing added. They can be tail states, and they and the film's own traps can lie on the miscoordinated atoms that a fast quench leaves. U is the level at which a charge gains an electron less that at which it loses one. It is given only at sites where every carrier is on or beside the defect, and the spin on the Gd changes in both steps with no bond between anions made or broken, so its mean needn't be the difference of the mean levels. A carrier counts as spread if under about half of it lies in a sphere of 15 atoms' volume. So small a cell can't hold a shallow, hydrogen-like state. A state with no unpaired electron is spin-restricted. Each method has its own state of each charge, which is the lowest that it found, except that one with a spread carrier has to be 0.7 eV lower to count, and one with a carrier trapped elsewhere 0.5 eV. Charges that weren't tried can be lower, as the film itself can trap further carriers. A bond is any contact within 0.45 Å of the covalent radii's sum that no third atom bridges at over 80°. Formation energies have the Fermi level at the method's own valence edge, and exchange atoms with hcp Gd and double hcp La. They leave out what the glass itself gained, where undoing the defect shows a gain. If the Gd held all the change, its formal valence would be the charge plus 3. An atom's spin or share is that in its Voronoi cell.", "charges_tried": ["+1", "0", "−1"], "site": "5 of 6", "place_angstrom": [1.01, 11.6, 9.94], "bonds_of_the_La_that_was_there_in_r2scan": "O at 2.30, O at 2.33, O at 2.37, O at 2.45, O at 2.59, O at 2.96, O at 2.98 Å", "the_host_cells_atoms_by_number_of_bonds_in_r2scan": {"La": {"5": 8, "6": 17, "7": 15, "8": 2}, "O": {"3": 3, "4": 47, "5": 12, "6": 1}}, "structure_before_relaxing_made_from_the_r2scan_host": {"lattice_angstrom": [[12.421, 0.421, 0.186], [0.425, 12.312, 0.241], [0.185, 0.238, 12.143]], "positions_angstrom": {"La1": [4.16, 7.69, 5.84], "La2": [9.65, 11.9, 9.86], "La3": [10.95, 7.91, 4.19], "La4": [7.41, 8.99, 4.88], "La5": [1.46, 9.87, 4.12], "La6": [0.98, 8.54, 7.6], "La7": [1.62, 6.64, 2.17], "La8": [3.49, 9.17, 10.96], "La9": [10.35, 8.55, 9.67], "La10": [2.48, 11.75, 0.96], "La11": [3.89, 10.97, 7.68], "La12": [0.43, 1.17, 6.45], "La13": [2.88, 1.97, 9.9], "La14": [11.09, 0.85, 3.43], "La15": [5.96, 11.67, 10.76], "La16": [8.38, 11.49, 2.75], "La17": [4.83, 6.02, 12.04], "La18": [8.47, 5.75, 6.68], "La19": [6.52, 2.39, 9.13], "La20": [6.88, 8.6, 8.55], "La21": [10.77, 6.17, 0.32], "La22": [4.8, 8.68, 2.32], "La23": [4.47, 5.54, 8.35], "La24": [11.04, 4.44, 4.1], "La25": [4.81, 12.5, 3.65], "La26": [1.34, 4.95, 6.2], "La27": [11.62, 10.38, 1.04], "La28": [1.58, 5.58, 10.2], "La29": [7.2, 2.44, 3.92], "La30": [7.65, 8.65, 12.23], "La31": [7.83, 6.08, 2.73], "La32": [10.48, 10.85, 6.29], "La33": [9.29, 2.31, 6.63], "La34": [1.57, 3.12, 1.08], "La35": [8.09, 5.39, 10.48], "La36": [11.13, 4.41, 8.86], "La37": [4.08, 2.4, 6.28], "La38": [5.24, 2.47, 0.69], "La39": [7.07, 12.0, 6.69], "La40": [11.02, 2.14, 12.18], "La41": [4.62, 4.96, 3.65], "O42": [3.0, 7.71, 3.79], "O43": [6.21, 4.19, 10.94], "O44": [0.93, 1.55, 11.61], "O45": [8.65, 6.51, 12.48], "O46": [6.22, 6.57, 7.38], "O47": [10.91, 5.13, 6.61], "O48": [0.17, 11.58, 5.33], "O49": [8.94, 6.93, 8.77], "O50": [10.26, 6.12, 2.58], "O51": [5.58, 9.43, 6.55], "O52": [8.47, 3.92, 8.38], "O53": [4.4, 3.28, 8.46], "O54": [2.92, 3.92, 11.28], "O55": [3.86, 4.99, 5.91], "O56": [12.84, 6.0, 4.26], "O57": [6.54, 7.21, 10.6], "O58": [2.16, 9.82, 9.03], "O59": [6.74, 2.1, 6.32], "O60": [6.37, 0.97, 2.03], "O61": [1.81, 2.81, 5.64], "O62": [5.86, 7.16, 4.21], "O63": [1.36, 10.24, 11.85], "O64": [5.23, 9.75, 0.22], "O65": [5.13, 9.86, 9.39], "O66": [8.86, 0.67, 4.42], "O67": [4.46, 12.48, 5.9], "O68": [12.52, 8.84, 2.68], "O69": [11.47, 10.37, 8.65], "O70": [3.43, 11.86, 10.85], "O71": [0.65, 5.27, 0.39], "O72": [5.96, 6.87, 1.39], "O73": [3.56, 6.82, 10.21], "O74": [2.58, 9.47, 6.21], "O75": [9.76, 10.01, 4.17], "O76": [1.96, 0.55, 8.1], "O77": [4.83, 2.62, 4.08], "O78": [1.05, 4.01, 8.54], "O79": [11.15, 2.11, 8.19], "O80": [6.52, 4.14, 2.39], "O81": [6.75, 11.35, 4.43], "O82": [8.04, 13.15, 10.68], "O83": [10.39, 4.28, 11.19], "O84": [0.61, 11.32, 2.32], "O85": [4.95, 1.61, 10.93], "O86": [12.11, 9.07, 5.85], "O87": [11.63, 2.87, 2.13], "O88": [8.2, 9.97, 10.22], "O89": [8.64, 4.17, 4.69], "O90": [7.45, 9.22, 2.36], "O91": [10.29, 12.47, 1.75], "O92": [10.29, 8.6, -0.15], "O93": [3.28, 4.7, 1.86], "O94": [2.38, 6.64, 7.57], "O95": [11.16, 2.42, 5.19], "O96": [3.21, 1.4, 1.52], "O97": [11.44, 12.35, 11.29], "O98": [5.79, 12.6, 8.54], "O99": [9.22, 12.53, 7.67], "O100": [3.27, 7.61, 0.82], "O101": [3.46, 10.71, 2.91], "O102": [8.82, 7.14, 4.86], "O103": [11.84, 6.82, 9.96], "O104": [8.43, 9.8, 6.94], "Gd105": [1.01, 11.6, 9.94]}}, "gap_in_hse06_ev": 4.7, "gap_in_r2scan_ev": 3.69, "levels": [{"charges": "+1/0", "above_valence_edge_in_hse06_ev": 0.74, "below_conduction_edge_in_hse06_ev": 3.96, "above_valence_edge_in_r2scan_ev": 0.17, "notes_on_hse06": ["Here the spin changes on the atoms beside the Gd, and hardly on the Gd itself."]}, {"charges": "0/−1", "above_valence_edge_in_hse06_ev": 3.94, "below_conduction_edge_in_hse06_ev": 0.75, "above_valence_edge_in_r2scan_ev": 3.17, "notes_on_hse06": ["Here a carrier lies mainly on the film's atoms beyond the defect's first neighbours at charge −1, in a trap that the film has anyway or that the defect made."]}], "vertical_levels": [{"from_charge": "+1", "to_charge": "0", "above_valence_edge_in_hse06_ev": 2.67, "below_conduction_edge_in_hse06_ev": 2.03}], "gained_by_the_glass_itself_in_hse06_ev": 0.14, "gained_by_the_glass_itself_in_r2scan_ev": 0.01, "states_in_hse06": [{"charge": "+1", "unpaired_electrons": 8, "carriers": "on or beside the defect", "lowest_of_the_charges_tried_at_fermi_levels": "below 0.74 eV", "formation_energy_in_r2scan_ev": -0.28, "correction_included_in_hse06_ev": 0.01, "bonds_of_the_added_Gd": "O at 2.20, O at 2.23, O at 2.24, O at 2.29, O at 2.41, O at 2.71 Å", "atoms_with_most_spin": [{"atom": "Gd105", "spin": 6.98}, {"atom": "O70", "spin": 0.62, "from_the_added_atom_angstrom": 2.4, "bonds": "Gd at 2.41, La at 2.52, La at 2.64, La at 2.71, La at 2.90, La at 3.05 Å"}, {"atom": "O76", "spin": 0.34, "from_the_added_atom_angstrom": 2.3, "bonds": "Gd at 2.29, La at 2.38, La at 2.56, La at 2.58 Å"}], "other_minima": [{"uncorrected_energy_over_this_in_hse06_ev": 0.21, "unpaired_electrons": 8, "carriers": "some trapped elsewhere in the film"}, {"uncorrected_energy_over_this_in_hse06_ev": 0.66, "unpaired_electrons": 8}], "unpaired_electrons_tried_in_either_method": [8], "starts": {"HSE06": 3, "r²SCAN": 12}, "largest_force_ev_per_angstrom": 0.007, "relaxed_positions_of_atoms_that_moved_over_0.15_angstrom": {"La2": [9.62, 11.64, 10.02], "La8": [3.4, 9.06, 10.87], "La9": [10.44, 8.29, 9.94], "La11": [3.79, 10.88, 7.62], "La12": [0.58, 1.05, 6.36], "La13": [2.72, 2.11, 9.92], "La15": [5.86, 11.64, 10.6], "La17": [4.99, 6.03, 12.03], "La21": [10.83, 5.46, 0.49], "La22": [4.78, 8.75, 2.19], "La30": [7.85, 8.74, 12.21], "La31": [7.69, 6.1, 2.98], "La36": [11.24, 4.27, 8.91], "La37": [4.1, 2.19, 6.45], "La39": [7.22, 11.99, 6.89], "La40": [11.13, 2.02, 12.17], "La41": [4.51, 4.78, 3.75], "O42": [3.0, 7.85, 3.68], "O43": [6.37, 4.12, 11.07], "O44": [1.05, 1.63, 11.76], "O45": [9.3, 6.97, 11.75], "O47": [11.04, 5.15, 6.69], "O50": [10.03, 6.08, 2.58], "O54": [3.0, 3.92, 11.43], "O55": [3.75, 5.19, 5.91], "O58": [2.08, 9.68, 8.97], "O59": [6.84, 2.05, 6.46], "O61": [1.89, 2.85, 5.97], "O64": [4.53, 10.19, 0.19], "O66": [8.97, 0.78, 4.43], "O67": [3.66, 12.51, 5.83], "O69": [11.5, 10.21, 8.76], "O70": [3.17, 11.92, 10.42], "O72": [6.26, 6.97, 1.29], "O73": [3.7, 6.73, 10.2], "O76": [1.77, 0.37, 8.31], "O77": [4.82, 2.54, 4.29], "O78": [1.13, 3.85, 8.92], "O79": [11.3, 2.14, 8.05], "O80": [6.46, 4.18, 2.6], "O81": [6.76, 11.57, 4.64], "O82": [7.91, 13.02, 10.48], "O83": [10.28, 4.0, 11.19], "O84": [0.7, 11.45, 2.26], "O87": [11.53, 3.13, 2.04], "O88": [7.82, 10.05, 10.2], "O90": [7.22, 9.56, 2.26], "O92": [9.97, 9.5, -0.34], "O94": [2.13, 6.51, 7.74], "O95": [11.35, 2.47, 5.15], "O98": [5.53, 12.63, 8.35], "O99": [9.4, 12.43, 7.73], "O100": [3.38, 7.51, 0.76], "O103": [11.82, 6.56, 10.22], "Gd105": [0.91, 11.31, 9.86]}}, {"charge": "0", "unpaired_electrons": 7, "carriers": "on or beside the defect", "lowest_of_the_charges_tried_at_fermi_levels": "above 0.74 eV and below 3.94 eV", "formation_energy_in_r2scan_ev": -0.11, "bonds_of_the_added_Gd": "O at 2.20, O at 2.25, O at 2.27, O at 2.28, O at 2.32, O at 2.81 Å", "atoms_with_most_spin": [{"atom": "Gd105", "spin": 6.99}], "unpaired_electrons_tried_in_either_method": [7], "starts": {"HSE06": 1, "r²SCAN": 12}, "largest_force_ev_per_angstrom": 0.018, "relaxed_positions_of_atoms_that_moved_over_0.15_angstrom": {"La2": [9.72, 11.61, 9.97], "La9": [10.33, 8.28, 9.96], "La21": [10.79, 5.47, 0.46], "La31": [7.71, 6.08, 2.94], "La37": [4.03, 2.32, 6.39], "La39": [7.18, 11.99, 6.88], "La40": [11.1, 2.0, 12.14], "La41": [4.52, 4.83, 3.74], "O43": [6.34, 4.16, 11.11], "O45": [9.2, 6.94, 11.79], "O50": [10.05, 6.04, 2.58], "O59": [6.85, 2.04, 6.44], "O61": [1.81, 2.86, 5.78], "O67": [3.83, 12.54, 5.82], "O69": [11.24, 9.99, 8.57], "O72": [6.22, 6.89, 1.28], "O76": [1.85, 0.57, 8.25], "O77": [4.83, 2.55, 4.25], "O79": [11.25, 2.2, 8.07], "O80": [6.46, 4.15, 2.55], "O81": [6.78, 11.53, 4.63], "O82": [8.01, 12.98, 10.43], "O83": [10.28, 4.0, 11.18], "O87": [11.58, 3.06, 2.01], "O88": [7.9, 9.99, 10.13], "O90": [7.29, 9.41, 2.39], "O92": [9.96, 9.52, -0.34], "O97": [11.63, 12.35, 11.15], "O98": [5.55, 12.69, 8.43], "O99": [9.39, 12.42, 7.68], "O103": [11.78, 6.57, 10.26], "O104": [8.29, 9.84, 6.88], "Gd105": [1.26, 11.64, 10.1]}}, {"charge": "−1", "unpaired_electrons": 8, "carriers": "some trapped elsewhere in the film", "lowest_of_the_charges_tried_at_fermi_levels": "above 3.94 eV", "formation_energy_in_r2scan_ev": 3.06, "correction_included_in_hse06_ev": 0.09, "bonds_of_the_added_Gd": "O at 2.20, O at 2.27, O at 2.28, O at 2.31, O at 2.31, O at 2.67 Å", "atoms_with_most_spin": [{"atom": "Gd105", "spin": 6.99}, {"atom": "La28", "spin": 0.2, "from_the_added_atom_angstrom": 6.1, "bonds": "O at 2.31, O at 2.35, O at 2.38, O at 2.40, O at 2.44 Å"}, {"atom": "La9", "spin": 0.15, "from_the_added_atom_angstrom": 5.2, "bonds": "O at 2.29, O at 2.33, O at 2.37, O at 2.39, O at 2.59 Å"}, {"atom": "La6", "spin": 0.14, "from_the_added_atom_angstrom": 4.1, "bonds": "O at 2.27, O at 2.33, O at 2.35, O at 2.37, O at 2.46 Å"}], "unpaired_electrons_tried_in_either_method": [8], "starts": {"HSE06": 2, "r²SCAN": 16}, "largest_force_ev_per_angstrom": 0.041, "relaxed_positions_of_atoms_that_moved_over_0.15_angstrom": {"La1": [4.04, 7.77, 5.75], "La2": [9.7, 11.51, 9.95], "La8": [3.33, 9.1, 10.84], "La9": [10.54, 8.14, 10.02], "La10": [2.73, 11.64, 0.94], "La12": [0.6, 1.06, 6.3], "La13": [2.99, 2.08, 9.93], "La21": [10.77, 5.28, 0.53], "La23": [4.39, 5.58, 8.22], "La27": [11.73, 10.43, 0.91], "La28": [1.56, 5.61, 10.37], "La29": [7.2, 2.42, 4.07], "La30": [7.82, 8.7, 12.2], "La31": [7.7, 6.09, 2.95], "La32": [10.46, 10.66, 6.33], "La33": [9.44, 2.2, 6.67], "La36": [11.25, 4.21, 8.91], "La37": [3.95, 2.36, 6.39], "La39": [7.21, 12.0, 6.88], "La40": [11.07, 1.93, 12.14], "La41": [4.52, 4.84, 3.75], "O43": [6.39, 4.17, 11.11], "O45": [9.24, 6.88, 11.87], "O47": [11.03, 5.11, 6.69], "O48": [0.05, 11.5, 5.26], "O50": [10.04, 6.01, 2.62], "O52": [8.63, 3.91, 8.39], "O54": [3.03, 3.96, 11.4], "O58": [2.03, 10.12, 8.93], "O59": [6.94, 2.03, 6.48], "O63": [1.51, 10.39, 11.82], "O64": [4.7, 10.01, 0.24], "O65": [4.98, 9.81, 9.35], "O66": [8.93, 0.76, 4.31], "O67": [3.72, 12.59, 5.78], "O69": [11.17, 9.91, 8.54], "O70": [3.43, 12.06, 10.76], "O71": [0.62, 5.13, 0.5], "O72": [6.21, 6.92, 1.28], "O76": [1.94, 0.75, 8.17], "O77": [4.85, 2.55, 4.29], "O78": [1.17, 4.18, 8.6], "O79": [11.36, 2.06, 8.07], "O80": [6.47, 4.16, 2.57], "O81": [6.75, 11.53, 4.64], "O82": [8.03, 12.95, 10.38], "O83": [10.15, 3.84, 11.22], "O84": [0.73, 11.43, 2.28], "O87": [11.54, 3.05, 2.01], "O88": [7.8, 10.02, 10.22], "O90": [7.25, 9.45, 2.31], "O92": [9.98, 9.45, -0.37], "O93": [3.17, 4.67, 2.02], "O94": [2.37, 6.82, 7.39], "O97": [11.6, 12.33, 11.1], "O98": [5.59, 12.65, 8.41], "O99": [9.43, 12.38, 7.66], "O100": [3.31, 7.48, 0.73], "O103": [11.65, 6.16, 10.36], "O104": [8.27, 9.82, 6.9], "Gd105": [1.27, 11.86, 10.05]}}]}